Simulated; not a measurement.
{"title": "Co-reactant's ligand exchange, on amorphous InGaZnO₄ with 6.9 OH per nm²: first Sn(OMe)₄ monomer binds at O–H and loses OMe as MeOH; and in this step H₂O replaces the grafted group's OMe with OH, releasing MeOH", "sort": "co-reactant's ligand exchange", "process": "Steps of this sort occur in a co-reactant's half-cycle of atomic layer deposition. These molecules and this surface are one of many combinations that were calculated for comparison, and need not be a working process.", "equation": "O–Sn(OMe)₃* + H₂O → O–Sn(OH)(OMe)₂* + MeOH", "notation": "A star marks what is bound to the surface. The atoms before a grafted atom count the surface's hydrogens that its ligands have taken, and it may be bonded to more. OMe is methoxo.", "surface": "amorphous InGaZnO₄ with 6.9 OH per nm², carrying the product of O–H* + Sn(OMe)₄ → O–Sn(OMe)₃* + MeOH. Its Sn atom is bonded to one O and one OH of the face's own", "molecules": ["Sn(OMe)₄, tetramethoxotin", "H₂O, water", "MeOH, methanol"], "series": [{"series": "on several surfaces: first Sn(OMe)₄ monomer binds at X–H and loses OMe as MeOH; and in this step H₂O replaces the grafted group's OMe with OH, releasing MeOH", "what_changes": "the surface", "here": "amorphous InGaZnO₄ with 6.9 OH per nm²"}, {"series": "on amorphous InGaZnO₄ with 6.9 OH per nm²: first SnL₄ binds at O–H and loses L as HL; and in this step H₂O replaces the grafted group's L with OH, releasing HL", "what_changes": "the ligand L", "here": "OMe"}], "method": {"slab": "The slab was cut from a glass that the learned potential PET-MAD-S 1.6 quenched from the melt, and that r²SCAN+rVV10 relaxed to zero stress. Its lower part is held, and carries three split water molecules. That potential placed the water, and annealed the slab, and r²SCAN+rVV10 then chose among several forms. This is one patch of 1.2 nm² of one glass, whose sites differ from each other and from other patches'. For this record DFT relaxed all but the 49 held atoms of the slab's 120 (Ga₁₂In₁₂SnZn₁₂C₃H₂₂O₅₈), in a periodic cell of 10.83 by 10.76 Å at 88° (1.16 nm²) that is 30 Å high.", "dft": "Plane-wave PAW DFT in our DFT code, with a cutoff of 540 eV (around which the plane waves fade out), the Γ point alone, Gaussian smearing of 0.01 eV and a dipole correction. Each gas is one molecule in a box, at the same cutoff. Structures were converged on r²SCAN+rVV10's own forces, to 0.03 eV/Å unless a doubt says otherwise, by our optimiser, in which a learned potential only chooses the next point. Each energy is then a single point with a search for lower electronic states, magnetic ones included. The values in HSE06-D3(BJ), rev-vdW-DF2, RPBE and ωB97M-V are such single points on r²SCAN+rVV10's structures, and not those methods' own minima or saddles. RPBE has no dispersion term, so can put a state that dispersion binds, as it does a large adsorbed molecule, far too high.", "search": "Paths were searched with the potential PET-MAD (PET-MAD-S 1.6, learned from r²SCAN without spin), with D3(BJ) added. From 10 choices of reacting atoms it relaxed 200 poses with the bonds half made, tried to climb from 32 of them to saddles, and drove the bonds from 20 other starts, and found 37 paths, repeats included. The choices were of these sorts: at the grafted Sn, with the molecule's hydrogen going straight to the OMe; at the grafted Sn, with the molecule's proton passed on by an OH bonded to two Zn; at the grafted Sn, with the molecule's proton passed on by an OH bonded to one Ga and one In; at the grafted Sn, with the molecule's proton passed on by an OH bonded to one In and one Sn. A second learned potential made 176 further searches for saddles and relaxed 200 poses of the adsorbed gas. 8 of the lowest paths were then tried in DFT. The record gives one that runs downhill from the gas if there is one, and otherwise the lowest, preferring those without side reactions. Each saddle has a negative curvature in DFT, and was followed down on both sides. A lower path, or another reaction altogether, may exist. Any barrier between the gas and the path's start wasn't searched for in DFT.", "zero_point_terms": "They are harmonic, from the vibrations of 15 atoms at and around the reacting bonds, with all the others held. Each is for r²SCAN+rVV10's own states, and needn't suit a method whose value is between others. None is given for a value whose free molecule isn't wholly among those atoms.", "warnings": "The optimiser's points go through the program's interface for dynamics, which can warn of a trajectory's energy whenever the search jumps to an unrelated structure. A real change of electronic state at a given structure shows against its single point, and is then listed as a doubt."}, "known_errors": ["This sort of step missed our check against measurements. Against 4 measured apparent activation energies, of silanes with silica's OH and of water with Al–CH₃, with zero-point terms added, r²SCAN+rVV10 was off by 0.27 eV on average (31% of their mean size), and too low in 2. On the same structures the error was 0.26 eV (30%) in HSE06-D3(BJ), 0.28 eV (33%) in rev-vdW-DF2, 0.48 eV (56%) in RPBE. Of 5 differences over 0.3 eV between those cases, r²SCAN+rVV10 had the right sign in 3, and was off by 0.45 eV (55%) on average. One reference was measured in supercritical CO₂, and one is our slope through two measured rates. No barrier of a metal precursor, or on a nitride, was checked. As a rough test of energies, one molecule's ligand exchanges in r²SCAN+rVV10 released this share of a whole cycle's measured heat, which includes the film's condensation: 72% for Al₂O₃.", "In 97 random steps of this kind, searched with one potential, a second search with twice the tries found a path more than 0.1 eV lower, or one with no barrier, in 16, where barriers averaged 0.9 eV. Three slower ones hadn't ended, and neither search can find a mechanism that wasn't among its routes.", "On our structures, mostly of non-metals, VASP's single points repeated 133 of r²SCAN+rVV10's barriers to 0.008 eV on average (1% of their mean size), and 159 reaction energies to 0.012 eV (1%). A finer k-mesh moved such values by under 0.01 eV on average (under 1%), and by 0.17 eV at most.", "Energies are electronic ones, extrapolated to no smearing, with no zero-point, thermal or entropy terms and no spin–orbit coupling. They hold for this slab and coverage, and the slab's size wasn't varied for this case."], "doubts": ["Some of these results are doubtful; see the notes after them."], "reacting_bonds": {"site_and_mechanism": "at the grafted Sn, with the molecule's hydrogen going straight to the OMe", "bonds_to_form": ["H122–O112", "Sn105–O121"], "bonds_to_break": ["O121–H122"], "bonds_free_to_break_or_stay": ["In63–O112", "Sn105–O112"]}, "outcome": "Two saddles were found on the path. The path's largest rise is from the adsorbed complex to the products apart.", "values": [{"quantity": "barrier", "definition": "The energy of saddle 2 less that of the adsorbed complex. It's the path's largest rise from a minimum to a later saddle. The path itself starts 0.60 eV above the latter, and no barrier between those two was calculated.", "eV": {"r²SCAN+rVV10": 1.01, "HSE06-D3(BJ)": 1.01, "rev-vdW-DF2": 0.95, "RPBE": 0.69, "ωB97M-V": 1.02}, "agreement": "The slab's 4 methods with dispersion span 0.07 eV, or 7% of r²SCAN+rVV10's value.", "zero_point_term_to_add_eV": {"r²SCAN+rVV10": -0.04}}, {"quantity": "saddle's energy from the gas", "definition": "The energy of saddle 2 less that of the reactants apart. It's negative where the saddle lies below the gas's level.", "eV": {"r²SCAN+rVV10": -0.13, "HSE06-D3(BJ)": 0.02, "rev-vdW-DF2": -0.04, "RPBE": 0.42, "ωB97M-V": 0.0}, "agreement": "The slab's 4 methods with dispersion lie on both sides of zero, and span 0.15 eV, or 115% of r²SCAN+rVV10's value. RPBE, without dispersion, has the opposite sign to r²SCAN+rVV10.", "zero_point_term_to_add_eV": {"r²SCAN+rVV10": 0.08}}, {"quantity": "reverse barrier", "definition": "The energy of saddle 2 less that of the path's end. It's the largest such rise on the way back from the path's end.", "eV": {"r²SCAN+rVV10": 0.59, "HSE06-D3(BJ)": 0.7, "rev-vdW-DF2": 0.55, "RPBE": 0.7, "ωB97M-V": 0.66}, "agreement": "The slab's 4 methods with dispersion span 0.15 eV, or 25% of r²SCAN+rVV10's value.", "zero_point_term_to_add_eV": {"r²SCAN+rVV10": -0.02}}, {"quantity": "largest rise", "definition": "Each method's own largest rise from one state to a later one, between the reactants and the products, among the states that it calculated. In r²SCAN+rVV10 it's from the adsorbed complex to the products apart.", "eV": {"r²SCAN+rVV10": 1.36, "HSE06-D3(BJ)": 1.2, "rev-vdW-DF2": 1.19, "RPBE": 0.69, "ωB97M-V": 1.27}, "agreement": "The slab's 4 methods with dispersion span 0.17 eV, or 13% of r²SCAN+rVV10's value."}, {"quantity": "adsorption energy", "definition": "The energy of the adsorbed complex less that of the reactants apart. It's negative where the gas binds. The value includes a change of the surface's own, in which O49–Zn60 parted. Only places near the reacting sites were searched.", "eV": {"r²SCAN+rVV10": -1.13, "HSE06-D3(BJ)": -0.99, "rev-vdW-DF2": -0.99, "RPBE": -0.27, "ωB97M-V": -1.02}, "agreement": "The slab's 4 methods with dispersion agree on the sign, and span 0.14 eV, or 12% of r²SCAN+rVV10's value. RPBE, without dispersion, has the same sign as r²SCAN+rVV10.", "zero_point_term_to_add_eV": {"r²SCAN+rVV10": 0.12}}, {"quantity": "reaction energy", "definition": "The energy of the products apart less that of the reactants apart. It's negative where the step releases energy. The surface after was relaxed from this path's end, and may not be in its lowest form.", "eV": {"r²SCAN+rVV10": 0.23, "HSE06-D3(BJ)": 0.21, "rev-vdW-DF2": 0.2, "RPBE": -0.16, "ωB97M-V": 0.25}, "agreement": "The slab's 4 methods with dispersion agree on the sign, and span 0.05 eV, or 22% of r²SCAN+rVV10's value. RPBE, without dispersion, has the opposite sign to r²SCAN+rVV10."}, {"quantity": "reaction energy to the lowest product found", "definition": "The same equation's energy, to the lowest product of a separate search over sites and conformers, which a learned potential proposed and DFT relaxed. No path to that product was calculated. This case's series take this value. Its route or site, before it relaxed: at the grafted Sn, with the molecule's proton passed on by an OH bonded to one In and one Sn. In it Zn73 is bonded to O69, O94, O80 and O117; O100 is bonded to H122, Sn105 and In63; Sn105 is bonded to O121, O94, O100, O112 and O117; O121 is bonded to H123 and Sn105; H122 is bonded to O100. It's the lower of the two in r²SCAN+rVV10, but in RPBE the product of the plain reaction energy lies lower.", "eV": {"r²SCAN+rVV10": -0.01, "HSE06-D3(BJ)": 0.0, "rev-vdW-DF2": -0.01, "RPBE": -0.08, "ωB97M-V": 0.0}, "agreement": "The slab's 4 methods with dispersion span 0.01 eV."}, {"quantity": "reaction energy before anything leaves", "definition": "The energy of the path's end less that of the reactants apart.", "eV": {"r²SCAN+rVV10": -0.72, "HSE06-D3(BJ)": -0.67, "rev-vdW-DF2": -0.6, "RPBE": -0.28, "ωB97M-V": -0.65}, "agreement": "The slab's 4 methods with dispersion agree on the sign, and span 0.12 eV, or 17% of r²SCAN+rVV10's value. RPBE, without dispersion, has the same sign as r²SCAN+rVV10.", "zero_point_term_to_add_eV": {"r²SCAN+rVV10": 0.1}}, {"quantity": "desorption energy of what leaves", "definition": "The energy of the products apart less that of the path's end. It includes the surface's relaxation afterwards, and no barrier to it was searched for.", "eV": {"r²SCAN+rVV10": 0.94, "HSE06-D3(BJ)": 0.89, "rev-vdW-DF2": 0.8, "RPBE": 0.12, "ωB97M-V": 0.9}, "agreement": "The slab's 4 methods with dispersion agree on the sign, and span 0.14 eV, or 15% of r²SCAN+rVV10's value. RPBE, without dispersion, has the same sign as r²SCAN+rVV10."}], "notes": ["No rate is given, since the barrier or the vibrations that were calculated don't support one."], "states": {"about": "All of these are r²SCAN+rVV10's, unless a key names another method. An atom's number is its place in the cell, and a bonded neighbour is any atom within about 1.3 times the sum of the covalent radii, which at a saddle can be a mere contact. Energies count from the surface before the step, with any arriving gas far away. An imaginary wavenumber is from DFT's curvature along a direction that the optimiser's model gave, so its size is a lower limit. Stiff vibrations are the harmonic ones above 1300 cm⁻¹, of the atoms around the reacting bonds alone. A slab's gap and edges are those of the whole thin slab at its k-points, surface states and underside included, so they aren't the material's own. Where a molecule has no bound empty level, its LUMO is a state of its box. The dipole is the whole cell's, and is positive where its positive end is on top.", "in_order": [{"state": "the surface before the step", "is": "a minimum", "lengths_Å": {"In63–O112": 2.23, "Sn105–O112": 2.08}, "bonded_neighbours_Å": {"In63": "O68 2.05, O82 2.16, O76 2.18, O112 2.23, O72 2.24, O100 2.24", "Sn105": "O117 1.95, O94 1.99, O100 2.05, O107 2.08, O112 2.08", "O112": "C111 1.42, Sn105 2.08, In63 2.23"}, "bader_charges_e": {"In63": 1.99, "Sn105": 2.49, "O112": -1.22}, "gap_eV": {"r²SCAN+rVV10": 2.25, "HSE06-D3(BJ)": 3.39}, "band_edges_from_the_vacuum_eV": {"r²SCAN+rVV10": {"highest_filled": -6.29, "lowest_empty": -4.04}, "HSE06-D3(BJ)": {"highest_filled": -7.11, "lowest_empty": -3.72}}, "dipole_e_Å": -0.4}, {"state": "the arriving gas", "is": "a molecule of H₂O", "lengths_Å": {"O121–H122": 0.96}, "stiff_vibrations_per_cm": [1642, 3811, 3913], "bonded_neighbours_Å": {"O121": "H122 0.96, H123 0.96", "H122": "O121 0.96"}, "bader_charges_e": {"O121": -1.13, "H122": 0.57}, "homo_lumo_gap_eV": {"r²SCAN+rVV10": 7.22, "HSE06-D3(BJ)": 7.97}}, {"state": "the adsorbed complex", "is": "a minimum off the path, the lowest that was found with the gas whole, which may lie at another site", "energy_eV": -1.13, "lengths_Å": {"O121–H122": 1.0, "O121–Zn60": 2.12, "H122–O53": 1.67}, "stiff_vibrations_per_cm": [1631, 3080, 3099], "bonded_neighbours_Å": {"O53": "Ga65 1.83, Zn48 2.01, In31 2.22", "Zn60": "O78 1.89, O61 1.93, O40 1.94, O121 2.12", "O121": "H122 1.00, H123 1.00, Zn60 2.12", "H122": "O121 1.00"}, "bader_charges_e": {"O53": -1.3, "Zn60": 1.35, "O121": -1.28, "H122": 0.62, "sum over the atoms from the gas": -0.02}, "gap_eV": {"r²SCAN+rVV10": 2.23, "HSE06-D3(BJ)": 3.39}, "dipole_e_Å": -0.35, "other_bonds_since_the_reactants": "Zn60–O121 formed, and O49–Zn60 parted"}, {"state": "the path's start", "is": "a minimum", "energy_eV": -0.53, "lengths_Å": {"H122–O112": 3.87, "Sn105–O121": 4.04, "O121–H122": 0.96, "In63–O112": 2.25, "Sn105–O112": 2.06}}, {"state": "saddle 1", "is": "a saddle", "energy_eV": -0.27, "lengths_Å": {"H122–O112": 2.54, "Sn105–O121": 2.73, "O121–H122": 0.96, "In63–O112": 2.26, "Sn105–O112": 2.09}, "angles_deg": {"O121–H122–O112": 95, "In63–O112–H122": 108, "Sn105–O112–H122": 83, "H122–O121–Sn105": 101, "O112–Sn105–O121": 69}, "imaginary_wavenumber_per_cm": 40, "stiff_vibrations_per_cm": [1627, 3666, 3855], "bonded_neighbours_Å": {"In63": "O68 2.05, O82 2.16, O76 2.19, O100 2.22, O72 2.23, O112 2.26", "Sn105": "O117 1.98, O94 2.00, O100 2.03, O112 2.09, O107 2.12", "O112": "C111 1.42, Sn105 2.09, In63 2.26", "O121": "H122 0.96, H123 0.97", "H122": "O121 0.96"}, "bader_charges_e": {"In63": 1.99, "Sn105": 2.5, "O112": -1.21, "O121": -1.17, "H122": 0.58}, "gap_eV": {"r²SCAN+rVV10": 2.25, "HSE06-D3(BJ)": 3.39}, "dipole_e_Å": -0.21}, {"state": "intermediate 1", "is": "a minimum", "energy_eV": -0.28, "lengths_Å": {"H122–O112": 2.49, "Sn105–O121": 2.44, "O121–H122": 0.96, "In63–O112": 2.25, "Sn105–O112": 2.1}}, {"state": "saddle 2", "is": "a saddle", "energy_eV": -0.13, "lengths_Å": {"H122–O112": 1.52, "Sn105–O121": 2.22, "O121–H122": 1.02, "In63–O112": 2.18, "Sn105–O112": 2.53}, "angles_deg": {"O121–H122–O112": 141, "In63–O112–H122": 118, "Sn105–O112–H122": 68, "H122–O121–Sn105": 89, "O112–Sn105–O121": 60}, "imaginary_wavenumber_per_cm": 84, "stiff_vibrations_per_cm": [1513, 2703, 3826], "bonded_neighbours_Å": {"In63": "O68 2.05, O82 2.15, O112 2.18, O76 2.20, O72 2.27, O100 2.28", "Sn105": "O117 1.98, O94 2.00, O100 2.02, O107 2.07, O121 2.22, O112 2.53", "O112": "C111 1.42, In63 2.18, Sn105 2.53", "O121": "H123 0.96, H122 1.02, Sn105 2.22", "H122": "O121 1.02"}, "bader_charges_e": {"In63": 2.0, "Sn105": 2.5, "O112": -1.23, "O121": -1.21, "H122": 0.65}, "gap_eV": {"r²SCAN+rVV10": 2.26, "HSE06-D3(BJ)": 3.39}, "dipole_e_Å": -0.23}, {"state": "the path's end", "is": "a minimum", "energy_eV": -0.72, "lengths_Å": {"H122–O112": 1.02, "Sn105–O121": 2.03, "O121–H122": 1.51, "In63–O112": 2.22, "Sn105–O112": 3.51}, "stiff_vibrations_per_cm": [1514, 2706, 3825], "bonded_neighbours_Å": {"In63": "O68 2.04, O82 2.13, O76 2.19, O112 2.22, O100 2.26, O72 2.29", "Sn105": "O117 1.97, O94 2.00, O121 2.03, O100 2.04, O107 2.07", "O112": "H122 1.02, C111 1.43, In63 2.22", "O121": "H123 0.96, Sn105 2.03", "H122": "O112 1.02"}, "bader_charges_e": {"In63": 2.01, "Sn105": 2.51, "O112": -1.22, "O121": -1.23, "H122": 0.66}, "gap_eV": {"r²SCAN+rVV10": 2.25, "HSE06-D3(BJ)": 3.38}, "dipole_e_Å": -0.37}, {"state": "the surface after the step", "is": "a minimum", "lengths_Å": {"Sn105–O121": 2.09}, "stiff_vibrations_per_cm": [3818], "bonded_neighbours_Å": {"In63": "O68 2.05, O82 2.16, O76 2.18, O72 2.23, O100 2.24, O121 2.26", "Sn105": "O117 1.96, O94 1.99, O100 2.03, O107 2.06, O121 2.09", "O121": "H123 0.96, Sn105 2.09, In63 2.26"}, "bader_charges_e": {"In63": 1.99, "Sn105": 2.5, "O121": -1.24}, "gap_eV": {"r²SCAN+rVV10": 2.24, "HSE06-D3(BJ)": 3.38}, "band_edges_from_the_vacuum_eV": {"r²SCAN+rVV10": {"highest_filled": -6.18, "lowest_empty": -3.94}, "HSE06-D3(BJ)": {"highest_filled": -7.0, "lowest_empty": -3.62}}, "dipole_e_Å": -0.34, "other_bonds_since_the_reactants": "In63–O121 formed"}, {"state": "the leaving gas", "is": "a molecule of CH₄O", "lengths_Å": {"H122–O112": 0.96}, "stiff_vibrations_per_cm": [1361, 3832], "bonded_neighbours_Å": {"O112": "H122 0.96, C111 1.42", "H122": "O112 0.96"}, "bader_charges_e": {"O112": -1.11, "H122": 0.56}, "homo_lumo_gap_eV": {"r²SCAN+rVV10": 6.43, "HSE06-D3(BJ)": 7.07}}]}, "structures": {"about": "Positions in Å of the reacting groups and the atoms that hold them, with the vacuum along +z. The slab is periodic in its plane, so two bonded atoms may be printed a cell apart. The minima and saddles are r²SCAN+rVV10's.", "the path's start": "In63 1.63 2.88 16.36; O68 1.31 1.33 15.05; O72 0.94 4.08 14.62; O76 3.75 3.41 16.33; O82 1.28 4.83 17.16; O94 -1.25 -0.40 17.40; O100 -0.17 2.32 17.60; Sn105 0.33 0.45 18.25; O107 1.07 -1.48 17.94; C111 3.40 0.60 17.76; O112 2.17 1.31 17.88; H113 3.40 -0.30 18.38; H114 3.59 0.30 16.72; H115 4.21 1.26 18.08; O117 0.24 0.60 20.20; O121 0.05 4.27 19.55; H122 0.51 3.84 20.28; H123 -0.28 3.52 19.00", "saddle 1": "In63 1.62 2.83 16.35; O68 1.36 1.33 14.97; O72 0.94 4.08 14.62; O76 3.73 3.42 16.32; O82 1.23 4.78 17.20; O94 -1.19 -0.38 17.40; O100 -0.13 2.29 17.60; Sn105 0.36 0.47 18.35; O107 1.11 -1.47 17.95; C111 3.43 0.51 17.57; O112 2.23 1.23 17.82; H113 3.46 -0.43 18.14; H114 3.55 0.27 16.51; H115 4.28 1.13 17.87; O117 -0.02 0.09 20.26; O121 1.17 2.36 20.14; H122 2.12 2.22 20.15; H123 0.80 1.74 20.78", "saddle 2": "In63 1.63 2.77 16.37; O68 1.37 1.32 14.94; O72 0.95 4.06 14.62; O76 3.71 3.47 16.30; O82 1.16 4.70 17.21; O94 -1.33 -0.45 17.36; O100 -0.12 2.19 17.71; Sn105 0.10 0.34 18.50; O107 1.05 -1.43 17.99; C111 3.54 0.56 17.40; O112 2.34 1.24 17.74; H113 3.59 -0.41 17.90; H114 3.62 0.39 16.32; H115 4.42 1.15 17.70; O117 -0.62 -0.21 20.26; O121 1.40 1.42 19.95; H122 2.13 1.45 19.23; H123 1.62 0.85 20.69", "the path's end": "In63 1.65 2.80 16.40; O68 1.43 1.33 15.01; O72 0.94 4.06 14.63; O76 3.69 3.56 16.22; O82 1.06 4.66 17.24; O94 -1.68 -0.59 17.37; O100 -0.05 1.95 17.63; Sn105 -0.32 0.19 18.61; O107 0.77 -1.40 17.84; C111 3.89 0.92 17.66; O112 2.77 1.75 18.01; H113 3.91 0.05 18.31; H114 3.82 0.60 16.62; H115 4.82 1.49 17.79; O117 -1.40 0.29 20.26; O121 1.34 0.57 19.72; H122 2.24 1.32 18.76; H123 1.10 0.99 20.55"}, "notes_on_the_results": {"doubts": ["The path's start lies 0.60 eV above the adsorbed complex. No path up to it was converged, so a higher saddle may lie there. Or a much easier way may start from that complex.", "In the adsorbed complex, from which the barrier counts, the gas is bonded to Zn60 and not to the reacting site. It binds there by 1.13 eV in r²SCAN+rVV10, so much of that value may be its release, and not the reaction's own barrier."]}, "run_times": ["search for the lowest product with the learned potential PET-MAD and D3(BJ), 2 runs (123 to 126 atoms): 567 to 655 s each on 16 vCPUs (AMD EPYC).", "first guesses at the step's saddles with the learned potential PET-MAD and D3(BJ), 2 runs (123 to 126 atoms): 381 to 609 s each on 16 vCPUs (AMD EPYC, Intel Xeon).", "relaxations with a learned potential, and not DFT, 3 runs (117 to 123 atoms): 45 to 58 s each on one shared H100.", "checks of the proposed structures with the learned potential PET-MAD and D3(BJ), 3 runs (123 to 126 atoms): 53 to 571 s each on 8 vCPUs (AMD EPYC, Intel Xeon).", "r²SCAN+rVV10 relaxation in our DFT code, with the learned potential PET-MAD choosing the steps, 15 runs (105 to 123 atoms): 50 to 215 s each on 16 vCPUs (AMD EPYC, Intel Xeon).", "r²SCAN+rVV10 single point in our DFT code, with a search for lower electronic states, 20 runs (105 to 123 atoms): 55 to 445 s each on 16 vCPUs (AMD EPYC, AMD EPYC 9R45, Intel Xeon, Intel Xeon 6975P-C).", "r²SCAN+rVV10 relaxation of a molecule in our DFT code, with the learned potential PET-MAD choosing the steps (21 atoms): 25 s on 16 vCPUs (AMD EPYC).", "r²SCAN+rVV10 single point of a molecule in our DFT code, with a search for lower electronic states (21 atoms): 61 s on 16 vCPUs (Intel Xeon).", "search for the step's paths with the learned potential PET-MAD and D3(BJ) (123 atoms): 5,547 s on 16 vCPUs (Intel Xeon).", "searches for saddles and their ends with a learned potential, and not DFT, 3 runs (123 atoms): 34 to 618 s each on one shared H100.", "turning groups about their bonds, with no energies: 2 s on 4 vCPUs (AMD EPYC).", "r²SCAN+rVV10 relaxation of a molecule in our DFT code, with the learned potential PET-MAD choosing the steps, 3 runs (3 to 6 atoms): 12 to 65 s each on 8 vCPUs (AMD EPYC, Intel Xeon).", "r²SCAN+rVV10 single point of a molecule in our DFT code, with a search for lower electronic states, 3 runs (3 to 6 atoms): 15 to 58 s each on 8 vCPUs (AMD EPYC, Intel Xeon).", "r²SCAN+rVV10 search for saddles and their ends in our DFT code, with the learned potential PET-MAD choosing the steps (123 atoms): 2,711 s on 16 vCPUs (AMD EPYC).", "rev-vdW-DF2 single point in our DFT code, with a search for lower electronic states, 2 runs (117 to 120 atoms): 52 to 70 s each on 16 vCPUs (AMD EPYC).", "RPBE single point in our DFT code, with a search for lower electronic states, 2 runs (117 to 120 atoms): 57 to 315 s each on 16 vCPUs (Intel Xeon).", "HSE06-D3(BJ) single point in our DFT code, with a search for lower electronic states, 2 runs (117 to 120 atoms): 17 s each on one H100.", "ωB97M-V single point in our DFT code, with a search for lower electronic states, 2 runs (117 to 120 atoms): 28 to 29 s each on one H100.", "rev-vdW-DF2 single point of a molecule in our DFT code, with a search for lower electronic states, 2 runs (3 to 6 atoms): 11 to 13 s each on 8 vCPUs (AMD EPYC).", "RPBE single point of a molecule in our DFT code, with a search for lower electronic states, 2 runs (3 to 6 atoms): 6 to 7 s each on 8 vCPUs (AMD EPYC).", "HSE06-D3(BJ) single point of a molecule in our DFT code, with a search for lower electronic states, 2 runs (3 to 6 atoms): 12 to 14 s each on 8 vCPUs (AMD EPYC).", "ωB97M-V single point of a molecule in our DFT code, with a search for lower electronic states, 2 runs (3 to 6 atoms): 34 to 165 s each on 8 vCPUs (AMD EPYC, Intel Xeon).", "rev-vdW-DF2 single points on 5 structures in our DFT code, with a search for lower electronic states (123 atoms): 269 s on 16 vCPUs (AMD EPYC).", "RPBE single points on 5 structures in our DFT code, with a search for lower electronic states (123 atoms): 315 s on 16 vCPUs (AMD EPYC).", "HSE06-D3(BJ) single points on 5 structures in our DFT code, with a search for lower electronic states (123 atoms): 80 s on one H100.", "ωB97M-V single points on 5 structures in our DFT code, with a search for lower electronic states (123 atoms): 127 s on one H100.", "r²SCAN+rVV10 force constants by finite differences in our DFT code, 6 runs (117 to 123 atoms): 772 to 2,517 s each on 16 vCPUs (AMD EPYC, Intel Xeon).", "r²SCAN+rVV10 force constants by finite differences in our DFT code, 2 runs (3 to 6 atoms): 35 to 57 s each on 8 vCPUs (AMD EPYC, AMD EPYC 9755)."]}